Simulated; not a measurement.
{"formula": "C11H10Br2O2", "space_group": "P-1", "property": "refractive index and optical absorption", "method": {"name": "r²SCAN+rVV10 by independent particles, moved to HSE06's gap, without excitons, local fields, phonons or spin–orbit coupling", "program": "dft", "known_error": "In our tests on three crystals of molecules or rare-gas atoms the refractive index was 6 to 9% too high, partly because their relaxed cells are denser than the measured ones."}, "notes": ["Local fields, which are strong in a molecule or a molecular ion, would lower the index most along its bonds, and can halve the birefringence, though they hardly changed a carbonate's.", "The onsets rest on HSE06's gap, which is too narrow in such crystals, and leave out excitons, which lower a real edge and so take back much of that error, or reverse it. In our two tests, that gap lay 0.3 and 0.4 eV above the measured edge of absorption.", "Coordinates of k are in the reciprocal axes of the conventional cell.", "The remaining notes are on the crystal's structure and ground state.", "In a crystal of molecules, the gap in r²SCAN+rVV10 was typically 35 to 45% narrower than by G₀W₀ in our tests."], "structure": {"cell": {"a": 7.979, "b": 8.354, "c": 8.842, "alpha": 75.57, "beta": 68.46, "gamma": 86.55}, "sites": [["C", "2i", 0.0709, 0.2142, 0.245], ["C", "2i", 0.0754, 0.2446, 0.3909], ["C", "2i", 0.0771, 0.7807, 0.4643], ["C", "2i", 0.0884, 0.8461, 0.7547], ["C", "2i", 0.1018, 0.7541, 0.2962], ["C", "2i", 0.2366, 0.8375, 0.4677], ["C", "2i", 0.2436, 0.8722, 0.6109], ["C", "2i", 0.2462, 0.4462, 0.7786], ["C", "2i", 0.284, 0.8428, 0.186], ["C", "2i", 0.3297, 0.2813, 0.7812], ["C", "2i", 0.3875, 0.8475, 0.3021], ["H", "2i", -0.005, 0.8061, 0.2512], ["H", "2i", 0.09, 0.8727, 0.8681], ["H", "2i", 0.106, 0.6219, 0.3005], ["H", "2i", 0.1003, 0.4312, 0.8383], ["H", "2i", 0.1907, 0.2356, 0.1323], ["H", "2i", 0.266, 0.969, 0.1238], ["H", "2i", 0.2846, 0.5228, 0.6509], ["H", "2i", 0.2972, 0.5094, 0.8483], ["H", "2i", 0.3676, 0.917, 0.6122], ["H", "2i", 0.4766, 0.9568, 0.2561], ["O", "2i", 0.2537, 0.1495, 0.864], ["O", "2i", 0.4941, 0.7023, 0.3194], ["Br", "2i", 0.293, 0.3237, 0.393], ["Br", "2i", 0.416, 0.743, 0.9994]], "relaxed_in": "r²SCAN+rVV10", "starting_structure": "a measured one from the Crystallography Open Database"}, "values": {"refractive_index_at_long_wavelengths": 1.77, "electronic_permittivity": 3.15, "refractive_index_at_589_nm": 1.81, "refractive_index_at_589_nm_by_polarisation": {"at 35° from b": 1.63, "at 22° from c": 1.87, "at 37° from a": 1.92}, "birefringence_at_long_wavelengths": 0.263, "birefringence_at_589_nm": 0.293, "abbe_number": 29, "onset_of_direct_absorption_at_1_per_μm_eV": 4.93, "onset_above_band_gap_eV": 0.0, "onset_of_direct_absorption_at_10_per_μm_eV": 4.97, "direct_absorption_at_589_nm_per_μm": 0, "efficiency_of_an_ideal_solar_cell_0.5_μm_thick_by_direct_absorption_percent": 0.0}, "ground_state": {"method": "r²SCAN+rVV10", "program": "dft", "energy_above_hull_meV_per_atom": 194, "magnetic_order": "none"}, "notes_on_the_results": {"notes": ["Every transition is moved up by 0.80 eV, which makes the least direct gap 4.93 eV, as in HSE06. That is also its band gap.", "The transition across r²SCAN+rVV10's least direct gap, at the zone-boundary point k = (0, 0, 0.5), is weak: its Kane energy 2|p|²/m is 0.90 eV, as a mean over polarisations. The first transition at that point whose mean Kane energy is 1 eV or more lies 0.37 eV higher. But absorption is strong just above that gap, so the transition across the least direct gap doesn't describe the edge.", "Some polarisation reaches 1 per μm at 4.93 eV, and at 5.31 eV all of them do, a spread of 0.37 eV. The first polarisation lies at 37° from a and the last at 24° from b, 73° apart.", "Up to 12 eV, the mean ε₂, smoothed by 0.1 eV, has peaks of 5.2 at 5.5 eV, 1.8 at 7.7 eV, 2.6 at 9.6 eV and 3.4 at 10.9 eV.", "The remaining notes are on the crystal's structure and ground state.", "Its volume ends 7% smaller than in the measured structure from which it began. The calculation leaves out thermal and zero-point expansion."]}, "run_times": {"this_property": ["HSE06 single point with band energies (50 atoms, 12 k-points, bands at 7 k-points): 30 s on 16 vCPUs (AMD EPYC).", "r²SCAN+rVV10 single point with independent-particle optics (50 atoms, 36 k-points, 18-point k-mesh for the optics, 206 bands, k·p interpolation between the k-points): 40 s on 16 vCPUs (AMD EPYC).", "r²SCAN+rVV10 single point with independent-particle optics (50 atoms, 36 k-points, 1 k-point for the optics, 78 empty bands): 28 s on 16 vCPUs (AMD EPYC).", "Together these used 26 vCPU-minutes."]}}